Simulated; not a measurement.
{"formula": "NaSn", "space_group": "I4_1/acd", "property": "Bader charges", "method": {"name": "r²SCAN, with Bader's analysis of the density", "program": "our DFT code", "known_error": "In our tests on over 100 crystals, our DFT code's and VASP's mean charges of an element differed by 0.01 e in the median, and by about 0.3 e at most, in perchlorates, where our DFT code's match a calculation with all the electrons."}, "notes": ["A Bader charge is not an oxidation state: in a salt it's usually smaller, and in an alloy it also counts how the atoms share the space.", "Our own script averages the atoms' charges, and gives any maximum of the density on a bond between two like atoms of a non-metal or metalloid to those atoms.", "The values leave out spin–orbit coupling.", "The remaining notes are on the crystal's structure and ground state.", "A real form can lie above another if it is made at high pressure or temperature. DFT can also misrank two forms, as r²SCAN puts rutile above anatase, and hcp Co above bcc."], "caution": "The crystal's structure or ground state is in some doubt; see the notes after the results.", "structure": {"origin_choice": 2, "cell": {"a": 10.44, "c": 17.43}, "sites": [["Na", "16e", 0.1252, 0, 0.25], ["Na", "16f", 0.128, 0.378, 0.125], ["Sn", "32g", 0.07, 0.1253, 0.4357]], "relaxed_in": "r²SCAN", "starting_structure": "a measured one from the Crystallography Open Database"}, "values": {"mean_charges_e": {"Na": 0.81, "Sn": -0.81}, "mean_basin_volumes_Å3": {"Na": 11.7, "Sn": 47.6}}, "ground_state": {"method": "r²SCAN", "program": "our DFT code", "energy_above_hull_meV_per_atom": 8, "magnetic_order": "none"}, "notes_on_the_results": {"notes": ["The remaining notes are on the crystal's structure and ground state.", "The crystal lies 8 meV per atom above another structure of this formula, one from our own calculations in space group I4_1/a.", "At its size, the gap in r²SCAN is typically 20 to 40% too narrow, by our tests, and can be under half the real one."]}, "run_times": {"this_property": ["Our DFT code, r²SCAN single point with Bader charges (32 atoms, 75 k-points): 14 s on 16 vCPUs (AMD EPYC)."]}}